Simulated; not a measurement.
{"formula": "C2H4CuN8O2", "space_group": "P-1", "property": "band gap", "method": {"name": "HSE06, without phonons or spin–orbit coupling", "program": "dft", "known_error": "In our tests on nine magnetic oxides of copper, HSE06's gap was always wider than the measured one, by 1.4 eV on average."}, "notes": ["The least direct gap is taken within one spin.", "HSE06's band edges were sought on its k-mesh, at points where the ground state's bands lie at or near their edges, and where its own levels pointed to a narrower gap. So a place that symmetry doesn't fix is usually taken from those bands, and is only rough.", "Excitations within a partly filled d shell can absorb light far below this gap.", "Coordinates of k are in the reciprocal axes of the conventional cell.", "The remaining notes are on the crystal's structure and ground state.", "r²SCAN binds monovalent Cu in oxides too weakly against divalent Cu and the metal, by about 0.1 eV for each Cu atom in our test against measurement. So it makes Cu₂O unstable against CuO and Cu, though the real one is stable.", "r²SCAN+rVV10 can choose the wrong magnetic order, or give one to a crystal that really has none."], "caution": "The crystal's structure or ground state is in some doubt; see the notes after the results.", "structure": {"cell": {"a": 7.23, "b": 7.407, "c": 7.354, "alpha": 119.35, "beta": 107.62, "gamma": 91.53}, "sites": [["Cu", "2i", 0.1827, 0.4511, 0.2217], ["C", "2i", 0.4014, 0.2424, 0.6339], ["C", "2i", 0.439, 0.7373, 0.1786], ["O", "2i", 0.1816, 0.1956, 0.9477], ["O", "2i", 0.1733, 0.7096, 0.4812], ["N", "2i", 0.1511, 0.1209, 0.3361], ["N", "2i", 0.1504, 0.6421, 0.9325], ["N", "2i", 0.2411, 0.3075, 0.3925], ["N", "2i", 0.2494, 0.0762, 0.4875], ["N", "2i", 0.2567, 0.6238, 0.103], ["N", "2i", 0.2634, 0.7617, 0.9069], ["N", "2i", 0.3992, 0.3888, 0.5786], ["N", "2i", 0.4462, 0.8246, 0.0595], ["H", "2i", 0.0731, 0.0694, 0.8686], ["H", "2i", 0.1992, 0.8462, 0.4889], ["H", "2i", 0.2164, 0.7324, 0.6328], ["H", "2i", 0.3101, 0.1523, -0.0441]], "relaxed_in": "r²SCAN+rVV10", "starting_structure": "a measured one from the Crystallography Open Database"}, "values": {"band_gap_eV": 4.15, "gap_type": "indirect", "valence_top_at": "zone-boundary point k = (0.5, 0, −0.5)", "conduction_bottom_at": "near k = (0.28, −0.46, 0.43)", "least_direct_gap_eV": 4.27, "least_direct_gap_at": "near k = (0.33, 0.33, −0.67)", "sizes_of_the_largest_moments_within_atomic_spheres_μB": {"Cu": 0.78}}, "ground_state": {"method": "r²SCAN+rVV10", "program": "dft", "energy_above_hull_meV_per_atom": 280, "band_gap_eV": 1.58, "magnetic_order": "ferromagnetic", "kind_of_order_is_decided_in_this_method": false}, "notes_on_the_results": {"notes": ["Both edges belong to the minority spin.", "The remaining notes are on the crystal's structure and ground state.", "The magnetic order is undecided, since the lowest states are too close to rank with confidence.", "The gap depends on the order: in r²SCAN+rVV10 and on the same k-points, another state, with opposed spins and no net moment, has a gap that is 0.09 eV wider."]}, "run_times": {"this_property": ["HSE06 single point with band energies (34 atoms, 3×3×3 k-mesh, bands at 10 k-points, spin-polarised): 63 s on 16 vCPUs (AMD EPYC)."]}}